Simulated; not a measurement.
{"formula": "Mn3Ga2Cl8", "space_group": "C2/m", "property": "orbital make-up of the electronic states", "method": {"name": "r²SCAN+U+rVV10 (U = 1.7 eV on Mn), with Löwdin's projections of the states", "program": "our DFT code", "known_error": "In our tests on eleven compounds of Cr to Ni, VASP's U, which acts on other orbitals than our DFT code's, gave the d states 1 to 9 points more of the valence edge, in one made the lowest empty state another band's, and moved the d states' centre up by up to 0.4 eV and the anion's p down by up to 0.6 in the five where those were compared, while another choice of orbitals often changes a share by 10 to 60% of itself."}, "notes": ["Our DFT code projects the states on free atoms' orbitals, made orthogonal by Löwdin's method, and our own script averages over energy, so counts and shares are approximate.", "A shell's centre is the mean energy of the middle 80% of its filled states, over all its element's atoms, and its marks are the means around their 10% and 90% points. Its count includes its share of the bonds, so a formally empty shell has one too.", "Energies are from the valence-band top, and states are counted down to −12 eV, or −17 for Ga 4s, Ga 4p and Cl 3p. A shell may have gaps between its marks, so its centre is a mean and needn't be a level. Weight in a distant band can pull a mark far out, and the centre too.", "The U lowers the filled states of the shell that it acts on and raises the empty ones, so these figures depend on its size.", "The shares of the highest filled and the lowest empty state are means over any states that are degenerate with them. Those within 0.3 eV can differ, since a flatter band nearby can outweigh that state.", "The rest of the states lies in shells that aren't named, such as most elements' outer s, or in no orbital, as between the atoms. Most metals' empty p shells aren't projected on, so their neighbours' counts and shares take in part of that weight.", "The remaining notes are on the crystal's structure and ground state.", "In our tests on five chlorides and bromides, the gap in r²SCAN with a U was up to 1.5 eV too narrow.", "r²SCAN+U+rVV10 can choose the wrong magnetic order, or give one to a crystal that really has none."], "structure": {"cell": {"a": 14.701, "b": 7.418, "c": 6.454, "beta": 107.88}, "sites": [["Mn", "2a", 0, 0, 0], ["Mn", "4h", 0, 0.2584, 0.5], ["Ga", "4i", 0.2812, 0, 0.8452], ["Cl", "4i", 0.0995, 0, 0.401], ["Cl", "4i", 0.3914, 0, 0.5591], ["Cl", "8j", 0.0998, 0.2392, 0.8963]], "relaxed_in": "r²SCAN+U+rVV10 (U = 1.7 eV on Mn)", "starting_structure": "a calculated one from the Alexandria database"}, "values": {"filled_shells": {"Mn 3d": {"electrons_per_atom": 5.2, "centre_eV": -3.21, "lower_mark_eV": -4.6, "upper_mark_eV": -1.1}, "Ga 4s": {"electrons_per_atom": 2.0, "centre_eV": -2.58, "lower_mark_eV": -5.3, "upper_mark_eV": -0.2}, "Ga 4p": {"electrons_per_atom": 0.8, "centre_eV": null, "lower_mark_eV": null, "upper_mark_eV": -1.3}, "Cl 3p": {"electrons_per_atom": 5.6, "centre_eV": -2.91, "lower_mark_eV": -4.7, "upper_mark_eV": -1.2}}, "shares_within_0.3_eV_of_the_valence_band_top_percent": {"Cl 3p": 51, "Ga 4s": 32, "Mn 3d": 13, "Ga 4p": 2, "the rest": 2}, "shares_within_0.3_eV_of_the_conduction_band_bottom_percent": {"Mn 3d": 67, "Ga 4p": 21, "Cl 3p": 2, "the rest": 10}, "shares_of_the_highest_filled_state_percent": {"Cl 3p": 53, "Ga 4s": 30, "Mn 3d": 13, "Ga 4p": 2, "the rest": 1}, "shares_of_the_lowest_empty_state_percent": {"Mn 3d": 72, "Ga 4p": 17, "Cl 3p": 1, "the rest": 10}}, "ground_state": {"method": "r²SCAN+U+rVV10", "program": "our DFT code", "energy_above_hull_meV_per_atom": 78, "magnetic_order": "antiferromagnetic"}, "notes_on_the_results": {"notes": ["Part of Ga 4p lies far down, among the s bands, which pull its lower mark down to −15.1 eV, and can pull its centre too, which comes out at −5.38 eV, so neither is given as a value."]}, "run_times": {"this_property": ["Our DFT code, r²SCAN+U+rVV10 single point with density of states (26 atoms, 48 k-points, 315-point k-mesh for the density of states, spin-polarised): 3.1 min on 16 vCPUs (Intel Xeon)."]}}